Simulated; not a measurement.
{"formula": "Sc2CoSi2", "space_group": "C2/m", "property": "surface energy and work function", "of": {"face": "(0 0 1)", "termination": "Sc, with Si at 0.18 Å beneath it as cut"}, "method": {"name": "r²SCAN on a slab", "program": "dft", "known_error": "In our r²SCAN tests on four faces of Fe and Ni, work functions were 0.25 to 1.0 eV too low, and Fe's mean surface energy matched measurement; other magnets' are untested."}, "notes": ["Those differ slightly, which adds to the error of any difference between the runs, and can by itself fail a check.", "The slab was started in the crystal's magnetic order, and no other was tried at the face.", "The surface stress is rough: in our test on one face of a metal, it went from 0.8 to 1.9 N/m with the mesh and the thickness.", "The moments are sizes, for each element's outermost atoms, however deep those lie. Each is within a sphere whose radius is about 0.4 of its atom's shortest bond, so a change in that bond at the face changes the value by that alone.", "The cut breaks 25.7 Sc–Sc (3.19 to 3.58 Å), 20.6 Sc–Si (2.82 to 2.83 Å) and 5.1 Si–Si (2.45 Å) bonds per nm², for the two new faces together.", "The slab is bare and stoichiometric. A learned potential (PET-OMat) chose its cut and starting positions, from which r²SCAN relaxed it. A reconstruction may have been missed, and no other thickness was tried.", "The remaining notes are on the crystal's structure and ground state.", "r²SCAN puts the magnetic metals Cr, Fe and Co too low in energy beside many of their compounds, so one that has been made can seem unstable, most of all where that element is among its competing phases.", "r²SCAN can give a metal moments that are too large, or that the real one lacks, and can choose the wrong order."], "caution": "The crystal's structure or ground state is in some doubt; see the notes after the results.", "structure": {"cell": {"a": 9.822, "b": 3.961, "c": 9.418, "beta": 118.83}, "sites": [["Sc", "4i", 0.0009, 0, 0.3284], ["Sc", "4i", 0.1852, 0, 0.103], ["Co", "4i", 0.2728, 0, 0.6256], ["Si", "4i", 0.3543, 0, 0.432], ["Si", "4i", 0.4915, 0, 0.1256]], "relaxed_in": "r²SCAN", "starting_structure": "a calculated one from the Materials Project", "slab": {"atoms": 20, "thickness_A": 16.5, "surface_cell": {"a": 3.96, "b": 5.3, "gamma": 112.0}}}, "values": {"surface_energy_J_per_m2": 1.53, "work_function_eV": 3.5, "tensile_surface_stress_averaged_over_directions_N_per_m": 1.7, "outer_atoms_move_out_from_slab_middle_A": {"Sc": -0.03}, "moment_within_spheres_of_topmost_atoms_μB": {"Co": 0.8}, "their_moment_within_spheres_in_the_crystal_μB": {"Co": 0.68}}, "ground_state": {"method": "r²SCAN", "program": "dft", "energy_above_hull_meV_per_atom": 2, "magnetic_order": "ferrimagnetic", "kind_of_order_is_decided_in_this_method": false}, "notes_on_the_results": {"notes": ["The remaining notes are on the crystal's structure and ground state.", "The magnetic order is undecided, since the lowest states are too close to rank with confidence.", "In its magnetic order, a distortion shifts atoms by up to 0.01 Å, which is averaged out in the structure that is given."]}, "run_times": {"this_property": ["The learned potential PET-OMat, first guess at the structure, which DFT may not use (20 atoms): 10 s on 4 vCPUs (AMD EPYC).", "The learned potential PET-OMat, screening and relaxations of candidate slabs, 5 runs: from 15 s (at most 96 atoms) to 3.7 min (at most 148 atoms, 4 faces) on 16 vCPUs (AMD EPYC), summing to 7.8 min.", "r²SCAN relaxation in a fixed cell, 2 runs (spin-polarised, cell with vacuum, 5 steps): 1.9 min (20 atoms, 100 k-points) and 7.5 min (60 atoms, 30 k-points) on 16 vCPUs.", "r²SCAN relaxation in a fixed cell (120 atoms, 12 k-points, spin-polarised, cell with vacuum, 7 steps): 8.3 min on 32 vCPUs (AMD EPYC).", "r²SCAN single point, 4 runs (spin-polarised): from 1.8 min (20 atoms, 784 k-points) to 4.1 min (60 atoms, 56 k-points, cell with vacuum) on 16 vCPUs (AMD EPYC), summing to 9.8 min.", "r²SCAN single point (120 atoms, 24 k-points, spin-polarised, cell with vacuum): 6.9 min on 32 vCPUs (AMD EPYC).", "r²SCAN single point (20 atoms, 792 k-points, spin-polarised): 13 min on 16 vCPUs (AMD EPYC).", "Together these used 19 vCPU-hours.", "These runs were for 3 cuts of its faces together."]}}